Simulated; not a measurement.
{"formula": "Hf3Pd3Sb4", "space_group": "I-43d", "property": "band gap", "method": {"name": "HSE06, without phonons or spin–orbit coupling, but for the values that name the coupling", "program": "dft", "known_error": "In our tests on nine compounds of Pd, Pt or Ir without moments, none an oxide, fluoride or chloride, HSE06 missed the measured gap by 0.3 eV on average, either way."}, "notes": ["HSE06's band edges were sought on its k-mesh, at points where the ground state's bands lie at or near their edges, and where its own levels pointed to a narrower gap. So a place that symmetry doesn't fix is usually taken from those bands, and is only rough.", "The change that spin–orbit coupling makes to the gap is from HSE06 made self-consistent with it.", "Coordinates of k are in the reciprocal axes of the conventional cell."], "values": {"band_gap_eV": 0.97, "gap_type": "indirect", "valence_top_at": "near k = (0.36, 0.36, 0)", "conduction_bottom_at": "Γ", "least_direct_gap_eV": 1.26, "least_direct_gap_at": "near k = (0.29, 0, 0)", "band_gap_with_spin_orbit_eV": 0.95, "least_direct_gap_with_spin_orbit_eV": 1.15}, "structure": {"cell": {"a": 9.375}, "sites": [["Hf", "12a", 0.375, 0, 0.25], ["Pd", "12b", 0.875, 0, 0.25], ["Sb", "16c", 0.09, 0.09, 0.09]], "relaxed_in": "r²SCAN", "starting_structure": "a calculated one from the Alexandria database"}, "ground_state": {"method": "r²SCAN", "program": "dft", "energy_above_hull_meV_per_atom": 91, "band_gap_eV": 0.81, "band_gap_with_spin_orbit_eV": 0.79, "magnetic_order": "none"}, "run_times": {"this_property": ["HSE06 single point with band energies, 2 runs (20 atoms, bands at 2 k-points): 50 s (2×2×2 k-mesh) and 2.0 min (32 k-points) on 16 vCPUs (Intel Xeon).", "HSE06+SOC single point with band energies (20 atoms, 2×2×2 k-mesh, bands at 2 k-points): 3.2 min on 32 vCPUs (Intel Xeon).", "Together these used 2.5 vCPU-hours."]}}